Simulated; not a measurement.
{"formula": "ErSCl", "space_group": "Pmmn", "property": "Seebeck coefficient against doping and temperature", "of": {"carriers": "holes"}, "method": {"name": "Boltzmann equation at a constant relaxation time, on HSE06's bands without spin–orbit coupling, as our own script fitted them to its levels and r²SCAN's", "program": "Our DFT code and BoltzTraP2 26.3.1", "known_error": "In our only tests with gaps over 1 eV in r²SCAN, on three oxides and TiCoSb, whose gaps reach 2.2 eV, it fell short of all 14 measured coefficients, typically by a third. Those tests were with spin–orbit coupling."}, "notes": ["BoltzTraP2 interpolated the bands from 367 k-points that symmetry leaves distinct, and misses further points near the edges by about 2 meV.", "Each mass is that of one parabolic band with as many holes and the same conductivity or Seebeck coefficient.", "While one sign of carrier conducts, the coefficient depends on how the relaxation time changes with energy, and not on its length. The second set of values has scattering in proportion to the density of states, which in doped crystals missed measurements by more, nearly always falling short, and sometimes had the wrong sign.", "The highest power factor is sought among the dopings of 10¹⁷ to 10²¹ per cm³ that give the coefficient the carriers' own sign, and leave the Fermi level within 0.5 eV of the gap.", "Doping only moves the Fermi level in the static crystal's bands, which is crude at 10²¹ per cm³. Phonon drag and polarons are left out, and whether the crystal can be so doped or so heated isn't calculated.", "The remaining notes are on the crystal's structure and ground state.", "Er is calculated as trivalent, with its 4f electrons held in the core, so their moment and levels are left out. Its PAW file is pslibrary's, regenerated with an added f projector that was set by agreement with VASP.", "The gap in r²SCAN+rVV10 is usually too narrow, but the 4f levels that are left out, above all Pr's and Tb's, can really lie inside a wide gap, and make the real one narrower still."], "caution": "Some of these results are doubtful; see the notes after them.", "values": {"net_doping_per_cm3": [1e+18, 1e+19, 1e+20, 1e+21], "seebeck_coefficient_microvolt_per_K": {"300 K": [564, 368, 183, 47], "600 K": [653, 455, 260, 87], "900 K": [700, 502, 306, 124]}, "seebeck_coefficient_with_scattering_by_density_of_states_microvolt_per_K": {"300 K": [519, 323, 143, 40], "600 K": [617, 420, 228, 61], "900 K": [663, 465, 269, 80]}, "seebeck_coefficient_by_axis_microvolt_per_K": {"a": {"300 K": [609, 411, 217, 47], "600 K": [674, 476, 277, 87], "900 K": [709, 511, 312, 120]}, "b": {"300 K": [553, 356, 172, 47], "600 K": [644, 446, 253, 84], "900 K": [693, 495, 299, 119]}, "c": {"300 K": [541, 351, 197, 249], "600 K": [1016, 821, 630, 389], "900 K": [1010, 811, 608, 352]}}, "conductivity_over_relaxation_time_1e18_per_ohm_m_s": {"300 K": [0.044, 0.43, 4.0, 33], "600 K": [0.037, 0.37, 3.6, 32], "900 K": [0.034, 0.34, 3.3, 29]}, "conductivity_over_relaxation_time_by_axis_1e18_per_ohm_m_s": {"a": {"300 K": [0.028, 0.28, 3.0, 32], "600 K": [0.031, 0.31, 3.1, 30], "900 K": [0.03, 0.3, 3.0, 27]}, "b": {"300 K": [0.1, 1.0, 9.1, 68], "600 K": [0.081, 0.81, 7.7, 65], "900 K": [0.07, 0.7, 6.9, 59]}, "c": {"300 K": [5.4e-05, 0.00053, 0.0043, 0.098], "600 K": [0.00016, 0.0016, 0.018, 0.7], "900 K": [0.00077, 0.0077, 0.084, 1.8]}}, "fermi_level_below_the_valence_band_top_eV": {"300 K": [-0.11, -0.05, 0.02, 0.18], "600 K": [-0.28, -0.16, -0.03, 0.17], "900 K": [-0.46, -0.28, -0.1, 0.15]}, "conductivity_mass_in_electron_masses": {"300 K": [0.64, 0.65, 0.7, 0.85], "600 K": [0.76, 0.76, 0.78, 0.88], "900 K": [0.84, 0.84, 0.85, 0.97]}, "seebeck_mass_in_electron_masses": {"300 K": [1.7, 1.7, 1.8, 1.6], "600 K": [1.7, 1.7, 1.7, 1.5], "900 K": [1.7, 1.7, 1.6, 1.6]}, "highest_power_factor_over_relaxation_time_1e10_W_per_m_K2_s": {"300 K": 14, "600 K": 31, "900 K": 48}, "doping_at_that_power_factor_per_cm3": {"300 K": 2e+20, "600 K": 4e+20, "900 K": 6e+20}, "seebeck_coefficient_at_that_power_factor_microvolt_per_K": {"300 K": 146, "600 K": 160, "900 K": 166}, "gap_of_these_bands_eV": 3.86}, "structure": {"origin_choice": 2, "cell": {"a": 3.926, "b": 5.295, "c": 7.424}, "sites": [["Er", "2a", 0.25, 0.25, 0.153], ["S", "2b", 0.25, 0.75, 0.099], ["Cl", "2b", 0.25, 0.75, 0.6121]], "relaxed_in": "r²SCAN+rVV10", "starting_structure": "a calculated one from the Materials Project"}, "ground_state": {"method": "r²SCAN+rVV10", "program": "our DFT code", "energy_above_hull_meV_per_atom": 0, "magnetic_order_without_4f_moments": "none"}, "notes_on_the_results": {"notes": ["The bands are r²SCAN's, corrected by a fit to HSE06's own levels at 62 k-points. Near the edges the fit misses a point that is left out of it by about 2 meV, on average.", "The bands have a gap of 3.86 eV, against a gap of 3.26 eV in r²SCAN. The 4f electrons of Er are held in the core. That leaves out their moments, which would scatter the carriers, and their levels, which may lie in the gap and trap them.", "Within 0.3 eV of their top, the valence bands have maxima at the zone-boundary point k = (0, 0, 0.5) (one valley) and at the zone-boundary point k = (0, 0, 0.5) (one valley, 0.04 eV lower). Here k is in the reciprocal axes of the conventional cell. Valleys with a barrier of under 15 meV between them count as one.", "These bands leave out spin–orbit coupling, which our DFT code can't give with the PAW files that we made to hold 4f in the core. It would change the coefficient wherever it splits or moves a band's edge. In VASP's r²SCAN, the bands have a gap of 3.23 eV with it, and a gap of 3.28 eV without.", "The values without an axis are for grains of all orientations side by side. It can conduct under 5% as well along c as it does at best, so the coefficient there is of little use."]}, "run_times": {"this_property": ["Our DFT code, r²SCAN single point, 2 runs (6 atoms): 5 s (72 k-points) and 6 s (240 k-points) on 4 vCPUs (AMD EPYC).", "Our DFT code, r²SCAN single point with band energies, 8 runs (6 atoms, 72 k-points): from 4 s (bands at 8 k-points) to 8 s (bands at 159 k-points) on 4 vCPUs (AMD EPYC), summing to 44 s.", "Gaussian-process model of a hybrid's correction to the bands, 3 runs: 1 to 2 s each on 4 vCPUs (AMD EPYC), summing to 5 s.", "Our DFT code, HSE06 single point with band energies, 2 runs (6 atoms, 32 k-points, light settings): 67 s (bands at 20 k-points) and 76 s (bands at 28 k-points) on 16 vCPUs (Intel Xeon).", "BoltzTraP2, band interpolation and Boltzmann transport (6 atoms, 7 bands, 367 irreducible k-points): 4 s on 4 vCPUs (AMD EPYC).", "BoltzTraP2, band interpolation and search for valleys (6 atoms, 7 bands, 367 irreducible k-points): 3 s on 4 vCPUs (AMD EPYC).", "Together these used 43 vCPU-minutes."]}}